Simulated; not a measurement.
{"formula": "MgMn4O8", "space_group": "Imm2", "property": "refractive index and optical absorption", "method": {"name": "r²SCAN+U by independent particles, moved to HSE06's gap, without excitons, local fields, phonons or spin–orbit coupling", "program": "dft", "known_error": "We have no test on magnets, and in our tests on 54 other crystals with direct gaps over 1.2 eV, it missed the refractive index measured below the gap by 3% on average."}, "notes": ["The onsets share the error of HSE06's gap. In our tests on 44 magnetic insulators of 3d metals, HSE06 missed the measured gap, mostly an edge of absorption, by 0.7 eV on average, and was usually too wide.", "Coordinates of k are in the reciprocal axes of the conventional cell.", "The remaining notes are on the crystal's structure and ground state.", "In our tests on oxides, the gap in r²SCAN with a U missed measured ones by 0.5 eV on average, and was about as often too wide as too narrow.", "r²SCAN+U can choose the wrong magnetic order, or give one to a crystal that really has none."], "caution": "Some of these results are doubtful; see the notes after them.", "values": {"refractive_index_at_long_wavelengths": 2.23, "electronic_permittivity": 4.99, "refractive_index_at_589_nm": 2.38, "refractive_index_at_589_nm_by_polarisation": {"along a": 2.46, "along b": 2.39, "along c": 2.29}, "birefringence_at_long_wavelengths": 0.183, "birefringence_at_589_nm": 0.19, "abbe_number": null, "onset_of_direct_absorption_at_1_per_μm_eV": 2.51, "onset_above_band_gap_eV": 0.38, "onset_of_direct_absorption_at_10_per_μm_eV": 2.92, "direct_absorption_at_589_nm_per_μm": 0, "efficiency_of_an_ideal_solar_cell_0.5_μm_thick_by_direct_absorption_percent": 10.3}, "structure": {"cell": {"a": 5.712, "b": 5.751, "c": 8.731}, "sites": [["Mg", "2a", 0, 0, 0], ["Mn", "4c", 0.2438, 0, 0.3648], ["Mn", "4d", 0, 0.2451, 0.6133], ["O", "4c", 0.223, 0, 0.5814], ["O", "4c", 0.2744, 0, 0.138], ["O", "4d", 0, 0.2148, 0.3618], ["O", "4d", 0, 0.2763, 0.8646]], "relaxed_in": "r²SCAN+U (U = 1.7 eV on Mn)", "starting_structure": "a calculated one from the Alexandria database"}, "ground_state": {"method": "r²SCAN+U", "program": "dft", "energy_above_hull_meV_per_atom": 60, "magnetic_order": "ferrimagnetic"}, "notes_on_the_results": {"notes": ["Every transition is moved up by 1.33 eV, which makes the least direct gap 2.42 eV, as in HSE06. The band gap in HSE06 is 2.12 eV, and without phonons nothing is absorbed between the two.", "The transition across r²SCAN+U's least direct gap, at the zone-boundary point k = (0, 0.5, 0.5), is forbidden or nearly so: its Kane energy 2|p|²/m is under 0.01 eV. The first transition at that point whose mean Kane energy is 1 eV or more lies 2.13 eV higher.", "Some polarisation reaches 1 per μm at 2.48 eV, and at 2.69 eV all of them do, a spread of 0.21 eV. By axis, it is first reached at 2.50 eV along a, 2.54 eV along b and 2.49 eV along c.", "Up to 9 eV, the mean ε₂, smoothed by 0.1 eV, has peaks of 1.8 at 3.0 eV, 6.0 at 5.1 eV and 6.2 at 7.4 eV.", "The mean index rises by 0.2194 from 656 to 486 nm, for an Abbe number of 6.3, which doesn't count, since the crystal absorbs at or near those wavelengths.", "Sunlight (AM1.5G) offers 12.0 mA/cm² above the band gap of 2.12 eV, of which a film 500 nm thick on a mirror, with no reflection at its front, absorbs 6.2 by direct transitions. With only the radiative loss of a perfect absorber with that gap, a film's efficiency would be 10.3%. That is as uncertain as the absorption near the edge.", "The shift exceeds the gap that it corrects, so the strength of the absorption near the edge is uncertain. Where that absorption is strong, the index is uncertain too, even at long wavelengths. In a magnet one shift for all transitions is crude, and those within an ion's own shell, which colour many such crystals, are missing. Its magnetic order, with its orbitals, has less symmetry than the given structure, and so adds to any difference between polarisations. Domains, or warmth, would average that part out.", "The order of its spins splits polarisations that the given structure makes alike, so the spread of the onsets is unsure, and the birefringence may owe something to that order.", "The remaining notes are on the crystal's structure and ground state.", "Another structure of this formula, one from the Materials Project in space group R-3m, lies 9 meV per atom below the crystal.", "In rougher runs, whose k-points may differ, another magnetic order lies only 2.3 meV per Mn above the one that is given, and has a gap in r²SCAN+U that is about 0.6 eV wider.", "In its magnetic order, a distortion strains the crystal by up to 0.4% and shifts atoms by up to 0.01 Å, which is averaged out in the structure that is given."]}, "run_times": {"this_property": ["HSE06 single point with band energies (13 atoms, 48 k-points, bands at 5 k-points, spin-polarised): 23 s on 16 vCPUs (AMD EPYC).", "r²SCAN+U single point with independent-particle optics (13 atoms, 300 k-points, 150-point k-mesh for the optics, 117 bands, k·p interpolation between the k-points, spin-polarised): 70 s on 16 vCPUs (Intel Xeon).", "r²SCAN+U single point with independent-particle optics (13 atoms, 300 k-points, 1 k-point for the optics, 37 empty bands, spin-polarised): 2.6 min on 16 vCPUs (Intel Xeon).", "Together these used 67 vCPU-minutes."]}}